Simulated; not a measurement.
{"formula": "Ca3PtZn", "space_group": "P2_1/c", "property": "relaxed structure and formation energy", "method": {"name": "r²SCAN", "program": "our DFT code", "known_error": "On alloys and other crystals with few anions or none in our tests, it missed measured formation enthalpies by 0.05 eV per atom and volumes by 1.5% on average. Its competing phases and elements may have used any of our builds. Put on one zero, their energies agreed within 0.13 meV per atom in nine of ten, but about one magnetic run in fifty ended in another state."}, "notes": ["A learned potential took the relaxation's first steps, and DFT finished it. No distortion of lower symmetry was looked for, except any that an order of spins or orbitals brings, so the crystal may be unstable against one.", "The values with spin–orbit coupling rest on a further run, with no atom moved. All the others leave it out. In our tests on six compounds, our DFT code and VASP differed by 0.01 eV per atom on average in the coupling's effect on the formation energy.", "The hull is built from a list of measured and predicted phases of these elements, in the same method. Most of those were relaxed by a learned potential and then loosely by DFT, which in a few left the potential's cell as it was.", "In our tests the cohesive energies of 22 transition metals missed by 0.4 eV per atom on average, and a compound carries its elements' errors in proportion.", "The states at the Fermi level are averaged over about 0.1 eV.", "A label such as Ca1 counts that element's sites, in the structure's order.", "The formation energy is relative to fcc Ca, fcc Pt and hcp Zn.", "Our list of phases has no other structure of this formula, so none was compared."], "values": {"formation_energy_eV_per_atom": -0.544, "energy_above_hull_meV_per_atom": 68, "cohesive_energy_eV_per_atom": 3.22, "band_gap_eV": 0.0, "states_at_fermi_level_per_eV_per_atom": 0.62, "unenhanced_sommerfeld_coefficient_mJ_per_K2_per_mol_of_atoms": 1.47, "density_g_per_cm3": 4.73, "volume_Å3_per_atom": 26.73, "magnetic_order": "none", "formation_energy_with_spin_orbit_eV_per_atom": -0.529, "band_gap_with_spin_orbit_eV": 0.0, "states_at_fermi_level_with_spin_orbit_per_eV_per_atom": 0.61, "dimensions_of_bonding": 3, "is_polar": false, "nearest_neighbours_Å": {"Pt–Zn": 2.54, "Ca–Pt": 2.88}, "neighbours": {"Ca1": "3 Pt (1 at 2.94, 1 at 3.01 and 1 at 3.28 Å), 2 Zn at 3.10 and 3.23 Å and 7 Ca at 3.43 to 3.72 Å", "Ca2": "3 Pt (1 at 3.03, 1 at 3.13 and 1 at 3.44 Å), 2 Zn at 3.05 and 3.59 Å and 7 Ca at 3.43 to 3.86 Å [1 more Zn at 3.81 Å]", "Ca3": "2 Pt at 2.88 and 3.05 Å, 3 Zn (1 at 3.08, 1 at 3.15 and 1 at 3.39 Å) and 8 Ca at 3.49 to 4.00 Å", "Pt": "1 Zn at 2.54 Å and 8 Ca at 2.88 to 3.44 Å", "Zn": "1 Pt at 2.54 Å and 7 Ca at 3.05 to 3.59 Å"}, "shortest_distances_of_other_pairs_Å": {"Zn–Zn": 3.64}, "lowest_mixture_of_other_formulas": [{"formula": "Ca5Pt2", "space_group": "C2/c", "share_of_atoms": 0.7, "formation_energy_eV_per_atom": -0.738, "structure_is_from": "the Materials Project"}, {"formula": "CaZn2", "space_group": "Imma", "share_of_atoms": 0.3, "formation_energy_eV_per_atom": -0.318, "structure_is_from": "the Materials Project"}], "energy_above_that_mixture_meV_per_atom": 68}, "structure": {"cell": {"a": 6.707, "b": 7.76, "c": 10.273, "beta": 90.19}, "sites": [["Ca", "4e", 0.1778, 0.1425, 0.4124], ["Ca", "4e", 0.2182, 0.5301, 0.6065], ["Ca", "4e", 0.2882, 0.5223, 0.2199], ["Pt", "4e", 0.0513, 0.7211, 0.8512], ["Zn", "4e", 0.4103, 0.7017, 0.9304]], "relaxed_in": "r²SCAN", "before_relaxation": {"source": "a calculated one from the Alexandria database", "space_group": "P2_1/c", "cell": {"a": 6.771, "b": 7.81, "c": 10.252, "beta": 91.28}, "sites": [["Ca", "4e", 0.1724, 0.1415, 0.4119], ["Ca", "4e", 0.2161, 0.5329, 0.6055], ["Ca", "4e", 0.2921, 0.5203, 0.2259], ["Pt", "4e", 0.0491, 0.7228, 0.8501], ["Zn", "4e", 0.4138, 0.6948, 0.9367]]}}, "notes_on_the_results": {"notes": ["No lower state came from starting with parallel or opposed spins."]}, "run_times": {"relaxation_and_ground_state": ["The learned potential PET-MAD, first guess at the structure, which DFT may not use (20 atoms): 12 s on 4 vCPUs (AMD EPYC).", "Our DFT code, r²SCAN single point, 14 runs (20 atoms): from 12 s (72 k-points, light settings) to 86 s (72 k-points, spin-polarised, light settings) on 16 vCPUs (Intel Xeon), summing to 9.9 min.", "Our DFT code, r²SCAN relaxation (20 atoms, 72 k-points, 6 steps): 38 s on 16 vCPUs (Intel Xeon).", "Our DFT code, r²SCAN single point with band energies (20 atoms, 90 k-points, bands at 159 k-points): 55 s on 16 vCPUs (Intel Xeon).", "Our DFT code, r²SCAN single point with density of states (20 atoms, 36 k-points, 288-point k-mesh for the density of states): 36 s on 16 vCPUs (Intel Xeon).", "Our DFT code, r²SCAN+SOC single point with density of states (20 atoms, 36 k-points, 288-point k-mesh for the density of states): 2.3 min on 16 vCPUs (Intel Xeon).", "Together these used 3.8 vCPU-hours."]}}